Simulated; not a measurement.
{"formula": "KAs2", "space_group": "C2/m", "property": "effective masses", "method": {"name": "r²SCAN+rVV10 without spin–orbit coupling or phonons, as the bare bands' conductivity masses, averaged over each edge's carriers at 300 K", "program": "The DFT code and BoltzTraP2 26.3.1", "known_error": "In our tests against HSE06 with spin–orbit coupling, r²SCAN's mean masses were 8% off for the electrons of 12 semiconductors and 13% off for the holes of nine, which were mostly too light."}, "notes": ["A carrier's mass is the harmonic mean over directions.", "The distance to the next band is the least at one k-point, among the states within 0.1 eV of the edge.", "Coordinates of k are in the reciprocal axes of the conventional cell."], "caution": "The crystal's structure or ground state is in some doubt; see the notes after the results.", "structure": {"cell": {"a": 12.946, "b": 3.631, "c": 8.913, "beta": 125.53}, "sites": [["K", "4i", 0.1894, 0, 0.1828], ["As", "4i", 0.0682, 0, 0.4447], ["As", "4i", 0.4694, 0, 0.2203]], "relaxed_in": "r²SCAN+rVV10", "starting_structure": "a calculated one from the Alexandria database"}, "values": {"electron_mass_mₑ": 0.21, "electron_masses_by_direction_mₑ": {"along b": 0.1, "at 16° from c": 0.28, "at 16° from the normal to the bc plane": 0.71}, "electron_density_of_states_mass_mₑ": 0.26, "effective_density_of_conduction_states_at_300_K_per_cm3": 3.3e+18, "conduction_bottom_at": "zone-boundary point k = (0, 0, 0.5)", "distance_to_the_next_conduction_band_eV": 0.35, "hole_mass_mₑ": 0.57, "hole_masses_by_direction_mₑ": {"at 10° from c": 0.36, "at 10° from the normal to the bc plane": 0.76, "along b": 0.87}, "hole_density_of_states_mass_mₑ": 0.92, "effective_density_of_valence_states_at_300_K_per_cm3": 2.2e+19, "valence_top_at": "near k = (0.01, 0.12, −0.49)", "distance_to_the_next_valence_band_eV": 1.37}, "ground_state": {"method": "r²SCAN+rVV10", "program": "dft", "energy_above_hull_meV_per_atom": 19, "magnetic_order": "none"}, "notes_on_the_results": {"notes": ["The remaining notes are on the crystal's structure and ground state.", "At its size, the gap in r²SCAN+rVV10 is typically 20 to 40% too narrow, by our tests, and can be under half the real one."]}, "run_times": {"this_property": ["r²SCAN+rVV10 single point with band energies, 2 runs (6 atoms, 135 k-points): 13 s (bands at 1 k-point) and 25 s (bands at 104 k-points) on 4 vCPUs (Intel Xeon).", "r²SCAN+rVV10 single point with band energies, 4 runs (6 atoms, 135 k-points): from 7 s (bands at 320 k-points) to 14 s (bands at 282 k-points) on 16 vCPUs (Intel Xeon), summing to 36 s.", "BoltzTraP2, band interpolation and Boltzmann transport (6 atoms, 3 bands, 596 irreducible k-points): 6 s on 4 vCPUs (Intel Xeon).", "Together these used 13 vCPU-minutes."]}}